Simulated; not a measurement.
{"formula": "MgCo2Sn2", "space_group": "Pmmn", "property": "magnetic moments under pressure", "method": {"name": "r²SCAN, from cells of slightly less and more volume with the shape and atoms relaxed, at 0 K", "program": "dft", "known_error": "In our tests of r²SCAN on three strongly magnetic metals, the net moment's fall with pressure was within 12% of the measured one in two of them, but three times too small in YFe₂, and in 29 crystals whose d ln m/d ln V was 1 or more, another meta-GGA found no magnetic order in half, and typically differed by a factor of two in the rest."}, "notes": ["The values leave out spin–orbit coupling.", "The remaining notes are on the crystal's structure and ground state.", "r²SCAN puts the magnetic metals Cr, Fe and Co too low in energy beside many of their compounds, so one that has been made can seem unstable, most of all where that element is among its competing phases. r²SCAN puts grey tin, the reference for Sn, about 0.1 eV per atom too far below white tin, the metal (against the real difference in Mehl et al., arXiv:2010.07168). So a metal's formation energy can be about 0.1 eV too high for each Sn atom, as our fit to measured intermetallics also finds, with a wide scatter. That changes its energy above the hull only where elemental Sn is a competing phase.", "r²SCAN can give a metal moments that are too large, or that the real one lacks, and can choose the wrong order."], "caution": "The crystal's structure or ground state is in some doubt; see the notes after the results.", "values": {"log_moment_slope_with_log_volume": 3.47, "hydrostatic_bulk_modulus_GPa": 83.0}, "structure": {"origin_choice": 2, "cell": {"a": 4.247, "b": 4.381, "c": 9.273}, "sites": [["Mg", "2a", 0.25, 0.25, 0.1713], ["Co", "2b", 0.25, 0.75, 0.0115], ["Co", "2b", 0.25, 0.75, 0.3357], ["Sn", "2a", 0.25, 0.25, 0.4895], ["Sn", "2a", 0.25, 0.25, 0.835]], "relaxed_in": "r²SCAN", "starting_structure": "a calculated one from the Alexandria database"}, "ground_state": {"method": "r²SCAN", "program": "dft", "energy_above_hull_meV_per_atom": 111, "magnetic_order": "antiferromagnetic"}, "notes_on_the_results": {"notes": ["With 2% less and more volume (steps of 0.02 in ln V), and the shape and atoms relaxed, in the same magnetic order, the pressure changes by +1.75 and −1.57 GPa, which is a bulk modulus of 83.0 GPa. Each 1% of volume changes a by 0.28%, b by 0.39% and c by 0.34%.", "The integral of the spin density's size, which is 0.55 μB per atom, changes by −7.25% when squeezed and by +6.61% when stretched, so d ln m/d ln V is 3.47.", "The remaining notes are on the crystal's structure and ground state.", "In its magnetic order, a distortion strains the crystal by up to 0.8%, which is averaged out in the structure that is given."]}, "run_times": {"this_property": ["r²SCAN relaxation in a fixed cell, 7 runs (20 atoms, 256 k-points, spin-polarised): from 52 s to 2.5 min (both of those: 2 steps) on 16 vCPUs, summing to 12 min."]}}